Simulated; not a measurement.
{"formula": "Zr2ON2", "space_group": "C2", "property": "effective masses", "method": {"name": "r²SCAN without spin–orbit coupling or phonons, as the bare bands' conductivity masses, averaged over each edge's carriers at 300 K", "program": "The DFT code and BoltzTraP2 26.3.1", "known_error": "In our tests against HSE06 with spin–orbit coupling, r²SCAN's mean masses were 8% off for the electrons of 12 semiconductors and 13% off for the holes of nine, which were mostly too light."}, "notes": ["A carrier's mass is the harmonic mean over directions.", "The distance to the next band is the least at one k-point, among the states within 0.1 eV of the edge.", "Coordinates of k are in the reciprocal axes of the conventional cell.", "The remaining notes are on the crystal's structure and ground state.", "The gap in r²SCAN is typically 20 to 30% too narrow, by our tests."], "values": {"electron_mass_mₑ": 1.7, "electron_masses_by_direction_mₑ": {"at 14° from a": 0.97, "along b": 2.5, "at 14° from the normal to the ab plane": 2.9}, "electron_density_of_states_mass_mₑ": 4.0, "effective_density_of_conduction_states_at_300_K_per_cm3": 2e+20, "conduction_bottom_at": "near k = (0, 0.54, 0)", "distance_to_the_next_conduction_band_eV": 0.05, "hole_mass_mₑ": 2.8, "hole_masses_by_direction_mₑ": {"at 8° from the normal to the ab plane": 1.9, "along b": 3.5, "at 8° from a": 4.1}, "hole_density_of_states_mass_mₑ": 7.0, "effective_density_of_valence_states_at_300_K_per_cm3": 4.6e+20, "valence_top_at": "near k = (0, 0.54, 0)", "distance_to_the_next_valence_band_eV": 0.03}, "structure": {"cell": {"a": 9.627, "b": 5.474, "c": 10.334, "beta": 108.71}, "sites": [["Zr", "4c", 0.0571, 0, 0.1624], ["Zr", "4c", 0.0611, 0.4871, 0.6619], ["Zr", "4c", 0.2012, 0.9952, 0.5881], ["Zr", "4c", 0.2087, 0.4946, 0.0866], ["O", "2a", 0, 0.3115, 0], ["O", "2b", 0, 0.8209, 0.5], ["O", "4c", 0.0972, 0.6625, 0.2589], ["N", "4c", 0.1042, 0.1571, 0.7572], ["N", "4c", 0.1472, 0.8565, 0.0024], ["N", "4c", 0.1507, 0.3634, 0.5054], ["N", "4c", 0.2466, 0.2136, 0.2507]], "relaxed_in": "r²SCAN", "starting_structure": "a calculated one from the Materials Project"}, "ground_state": {"method": "r²SCAN", "program": "dft", "energy_above_hull_meV_per_atom": 87, "magnetic_order": "none"}, "notes_on_the_results": {"notes": ["The remaining notes are on the crystal's structure and ground state.", "The crystal lies 87 meV per atom above another structure of this formula, one from the Materials Project in space group P1."]}, "run_times": {"this_property": ["r²SCAN single point with band energies, 6 runs (20 atoms, 50 k-points): from 8 s (bands at 59 k-points) to 70 s (bands at 320 k-points) on 16 vCPUs, summing to 4.2 min.", "r²SCAN single point with band energies (20 atoms, 50 k-points, bands at 1 k-point): 21 s on 4 vCPUs (Intel Xeon).", "BoltzTraP2, band interpolation and Boltzmann transport (20 atoms, 8 bands, 683 irreducible k-points): 29 s on 4 vCPUs (AMD EPYC).", "Together these used 71 vCPU-minutes."]}}